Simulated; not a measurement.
{"formula": "Ba2MoO3F4", "space_group": "Cc", "property": "electronic permittivity and Born charges", "method": {"name": "HSE06 perturbation theory, with the ions held, on the structure from r²SCAN", "program": "dft", "known_error": "In our tests of HSE06 on 19 crystals without moments, the electronic permittivity was typically 2% from the measured one, and at worst 35% too low."}, "notes": ["The indices and the reflectance, at normal incidence, hold well below the gap and above the vibrations, and the polarisability is by Clausius and Mossotti's relation. A single permittivity is a mean over directions, and the single index and the reflectance follow from the mean electronic permittivity. The principal indices are listed lowest first, and the birefringence is their spread.", "Tensors have x along a and y in the plane of a and b, and a Born tensor is that of the atom at its site's listed position, with a row for each direction of the field. An element's sites are numbered in the structure's order.", "The structure's stability wasn't tested in HSE06.", "The remaining notes are on the crystal's structure and ground state.", "In a wide-gap oxide of Ti, V, Nb, Ta, Mo or W, the gap in r²SCAN is typically 0 to 15% below the measured edge of absorption, by our tests."], "values": {"electronic_permittivity": 2.97, "refractive_index": 1.72, "principal_refractive_indices": [1.661, 1.683, 1.817], "birefringence": 0.156, "reflectance_below_the_gap": 0.07, "electronic_polarisability_Å3_per_formula_unit": 14.8, "electronic_permittivity_tensor": [[3.02, 0, -0.23], [0, 2.76, 0], [-0.23, 0, 3.12]], "born_charges_e": [{"site": "Ba1", "mean": 2.77, "tensor": [[2.69, -0.3, -0.12], [-0.35, 2.84, -0.05], [-0.14, 0.14, 2.79]]}, {"site": "Ba2", "mean": 2.71, "tensor": [[2.73, -0.28, 0.25], [-0.16, 2.77, 0.17], [0.26, 0.07, 2.61]]}, {"site": "Mo", "mean": 5.69, "tensor": [[6.08, -0.95, -1.74], [-0.12, 4.12, -0.24], [-1.77, 0.57, 6.85]]}, {"site": "O1", "mean": -1.53, "tensor": [[-2.25, 0.32, -0.54], [0.38, -1.1, 0.31], [-0.48, 0.34, -1.25]]}, {"site": "O2", "mean": -1.69, "tensor": [[-1.23, 0.54, -0.27], [0.43, -2.05, 0.7], [-0.33, 0.75, -1.8]]}, {"site": "O3", "mean": -2.55, "tensor": [[-2.71, -0.27, 2.53], [-0.37, -1.03, 0.64], [2.52, 0.56, -3.91]]}, {"site": "F1", "mean": -1.34, "tensor": [[-1.28, -0.1, -0.11], [-0.08, -1.43, -0.02], [-0.14, -0.03, -1.31]]}, {"site": "F2", "mean": -1.36, "tensor": [[-1.77, 0.34, -0.19], [0.31, -1.11, 0.25], [-0.09, 0.32, -1.19]]}, {"site": "F3", "mean": -1.38, "tensor": [[-1.25, 0.08, 0.02], [0.07, -1.28, -0.18], [0.07, -0.16, -1.62]]}, {"site": "F4", "mean": -1.31, "tensor": [[-1.01, -0.23, 0.16], [-0.23, -1.75, -0.47], [0.1, -0.53, -1.18]]}]}, "structure": {"cell": {"a": 11.421, "b": 9.428, "c": 7.198, "beta": 126.12}, "sites": [["Ba", "4a", 0, 0.1163, 0], ["Ba", "4a", 0.2072, 0.3214, 0.6803], ["Mo", "4a", 0.3839, 0.0343, 0.5581], ["O", "4a", 0.0587, 0.4085, 0.1787], ["O", "4a", 0.2834, 0.1823, 0.394], ["O", "4a", 0.3688, 0.061, 0.795], ["F", "4a", 0.0011, 0.1519, 0.3771], ["F", "4a", 0.1858, 0.0817, 0.8896], ["F", "4a", 0.3176, 0.464, 0.059], ["F", "4a", 0.4613, 0.1675, 0.1899]], "relaxed_in": "r²SCAN", "starting_structure": "a calculated one from the Materials Project"}, "ground_state": {"method": "r²SCAN", "program": "dft", "energy_above_hull_meV_per_atom": 0, "magnetic_order": "none"}, "run_times": {"this_property": ["HSE06 single point (20 atoms, 2×2×2 k-mesh): 10 s on 16 vCPUs (AMD EPYC).", "HSE06 DFPT permittivity and Born charges with their ground state (20 atoms, 2×2×2 k-mesh, further k-points of its own for the field's response): 35 s on 16 vCPUs (AMD EPYC).", "Together these used 12 vCPU-minutes."]}}